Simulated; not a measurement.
{"formula": "HfIr2", "space_group": "C2/m", "property": "electric field gradients and quadrupole couplings", "method": {"name": "r²SCAN", "program": "dft", "known_error": "These runs use's own PAW data, which differ from the ground state's."}, "notes": ["The gradients are for atoms at rest. Vzz is the tensor's principal value of largest size. A coupling is the size of eQVzz/h, for the isotope's tabulated quadrupole moment Q (Stone, IAEA, INDC(NDS)-0833, 2021). A site's number counts its element's sites in the structure's order.", "Spin–orbit coupling is left out, which can move the gradients at and beside Hf and Ir. In our tests it moved some heavy elements' by next to nothing, and Bi's in Bi₂Se₃ by over half."], "caution": "Some of these results are doubtful; see the notes after them.", "structure": {"cell": {"a": 8.858, "b": 4.049, "c": 5.564, "beta": 105.4}, "sites": [["Hf", "4i", 0.3544, 0, 0.1865], ["Ir", "2a", 0, 0, 0], ["Ir", "2c", 0, 0, 0.5], ["Ir", "4i", 0.3223, 0, 0.667]], "relaxed_in": "r²SCAN", "starting_structure": "a calculated one from the Alexandria database"}, "values": {"sites": {"Hf": {"Vzz_1e21_V_per_m2": 7.95, "asymmetry": 0.47, "isotope": "177Hf", "quadrupole_coupling_size_MHz": 648, "highest_NQR_line_MHz": 136}, "Ir1": {"Vzz_1e21_V_per_m2": 13.4, "asymmetry": 0.11, "Vzz_axis": "at 49° to its shortest bond (to Hf)", "isotope": "191Ir", "quadrupole_coupling_size_MHz": 265, "highest_NQR_line_MHz": 133}, "Ir2": {"Vzz_1e21_V_per_m2": -13.6, "asymmetry": 0.92, "Vzz_axis": "at 68° to its shortest bond (to Hf)", "isotope": "191Ir", "quadrupole_coupling_size_MHz": 268, "highest_NQR_line_MHz": 152}, "Ir3": {"Vzz_1e21_V_per_m2": 10.1, "asymmetry": 0.08, "Vzz_axis": "at 69° to its shortest bond (to Hf)", "isotope": "191Ir", "quadrupole_coupling_size_MHz": 200, "highest_NQR_line_MHz": 100}}}, "ground_state": {"method": "r²SCAN", "program": "dft", "energy_above_hull_meV_per_atom": 63, "magnetic_order": "none"}, "notes_on_the_results": {"notes": ["By Löwdin's projections in the DFT code, Ir1's d orbitals hold 7.98 electrons, and dxy + dx²−y² − (dxz + dyz)/2 − dz² is −0.08, with z along the axis of Vzz; Ir2's d orbitals hold 7.91 electrons, and dxy + dx²−y² − (dxz + dyz)/2 − dz² is −0.09, with z along the axis of Vzz; Ir3's d orbitals hold 7.96 electrons, and dxy + dx²−y² − (dxz + dyz)/2 − dz² is −0.03, with z along the axis of Vzz. These counts move charge from anions to cations, so they compare only between sites with like neighbours, and to about 0.03 electron. A positive imbalance makes Vzz more positive, but uneven p orbitals, which aren't counted, often outweigh it.", "The gradient at Ir1, Ir2 and Ir3 is less sure than the known error says.", "At Hf, a coarser mesh of k-points may change the gradient by up to a quarter, or by 0.04 × 10²¹ V/m² where it is small.", "Where the asymmetry is near 1, Vzz's sign and axis say little.", "The remaining notes are on the crystal's structure and ground state.", "The crystal lies 63 meV per atom above another structure of this formula, one from OQMD in space group I4_1/amd."]}, "run_times": {"this_property": ["r²SCAN single point with electric field gradients (6 atoms, 4,160 k-points): 1.7 min on 16 vCPUs (Intel Xeon).", "r²SCAN single point with electric field gradients on a coarser k-mesh as a check (6 atoms, 2,028 k-points): 95 s on 4 vCPUs (Intel Xeon).", "r²SCAN single point (6 atoms, 972 k-points): 32 s on 4 vCPUs (AMD EPYC).", "Together these used 35 vCPU-minutes."]}}